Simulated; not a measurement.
{"series": "A metal's adatom takes a ligand from the terrace and desorbs (the metal and its face: Ta on Ta(110); the element that it takes: Cl; its other ligands, which are O atoms: 1; the atoms of that element on the cell's terrace: 1)", "what_changes": "the atoms of that element that it already has", "about": "These values are gathered from the members' own records, and the series may have further members that aren't given here. A pair of members is compared in the methods that have both. The methods disagree on it if two put it in opposite orders, each by more than any stated margin, and it's otherwise too close to tell if one is within that margin. Signs are counted likewise. A percentage is null where the mean size is within the margin. Agreement between methods doesn't show that they're right.", "quantities": [{"quantity": "the barrier to the ligand's uptake, from the lowest earlier minimum, in eV"}, {"quantity": "the reaction energy of the ligand's uptake, to the lowest adsorbed product found, in eV", "methods_and_checks": ["Plane-wave PAW DFT on slabs in the DFT code, with no zero-point terms. A learned potential proposed the structures, r²SCAN+rVV10 converged them, and any other method is a single point on those. This sort of step hasn't been checked against measurements. In a related check of 14 measured bonds of H, O, Cl and I atoms to metals, r²SCAN+rVV10 overbound by a mean 12% (28% in the four with a halogen), where RPBE erred by 5%. RPBE has no dispersion term, so can put a state that dispersion binds, as it does a large adsorbed molecule, far too high. The methods' agreement is therefore also counted without it."]}, {"quantity": "the desorption energy of the lowest adsorbed product found, in eV", "methods_and_checks": ["Plane-wave PAW DFT on slabs in the DFT code, with no zero-point terms. A learned potential proposed the structures, r²SCAN+rVV10 converged them, and any other method is a single point on those. This sort of step hasn't been checked against measurements. In a related check of 14 measured bonds of H, O, Cl and I atoms to metals, r²SCAN+rVV10 overbound by a mean 12% (28% in the four with a halogen), where RPBE erred by 5%. RPBE has no dispersion term, so can put a state that dispersion binds, as it does a large adsorbed molecule, far too high. The methods' agreement is therefore also counted without it."], "agreement": {"margin": 0.03, "all methods but RPBE": {"on_each_pair's_order": {"agree": 3, "disagree": 0}}, "all methods": {"on_each_pair's_order": {"agree": 3, "disagree": 0}}, "rev-vdW-DF2 against r²SCAN+rVV10": {"on_each_pair's_order": {"agree": 3, "disagree": 0}, "mean_difference": -0.637, "mean_absolute_difference_as_percent_of_the_mean_size": 11.3}, "RPBE against r²SCAN+rVV10": {"on_each_pair's_order": {"agree": 3, "disagree": 0}, "mean_difference": -2.25, "mean_absolute_difference_as_percent_of_the_mean_size": 40.1}}}, {"quantity": "the reaction energy, to the product in the gas, in eV", "methods_and_checks": ["Plane-wave PAW DFT on slabs in the DFT code, with no zero-point terms. A learned potential proposed the structures, r²SCAN+rVV10 converged them, and any other method is a single point on those. This sort of step hasn't been checked against measurements. In a related check of 14 measured bonds of H, O, Cl and I atoms to metals, r²SCAN+rVV10 overbound by a mean 12% (28% in the four with a halogen), where RPBE erred by 5%. RPBE has no dispersion term, so can put a state that dispersion binds, as it does a large adsorbed molecule, far too high. The methods' agreement is therefore also counted without it."], "agreement": {"margin": 0.03, "all methods but RPBE": {"on_each_pair's_order": {"agree": 3, "disagree": 0}}, "all methods": {"on_each_pair's_order": {"agree": 3, "disagree": 0}}, "rev-vdW-DF2 against r²SCAN+rVV10": {"on_each_pair's_order": {"agree": 3, "disagree": 0}, "mean_difference": -0.747, "mean_absolute_difference_as_percent_of_the_mean_size": 12.3}, "RPBE against r²SCAN+rVV10": {"on_each_pair's_order": {"agree": 3, "disagree": 0}, "mean_difference": -2.32, "mean_absolute_difference_as_percent_of_the_mean_size": 38.3}}}]}